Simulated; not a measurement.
{"formula": "Ag3Mg2SbO6", "space_group": "P3_112", "property": "electric field gradients and quadrupole couplings", "method": {"name": "r²SCAN", "program": "dft", "known_error": "In our tests on 74 crystals, 83 quadrupole couplings of various elements lay typically 10% from the measured ones, and within 25% four times in five, though small ones can be far off."}, "notes": ["The gradients are for atoms at rest. Vzz is the tensor's principal value of largest size. A coupling is the size of eQVzz/h, for the isotope's tabulated quadrupole moment Q (Stone, IAEA, INDC(NDS)-0833, 2021). A site's number counts its element's sites in the structure's order.", "Spin–orbit coupling is left out, which can move the gradients at and beside Sb. In our tests it moved some heavy elements' by next to nothing, and Bi's in Bi₂Se₃ by over half.", "The remaining notes are on the crystal's structure and ground state.", "r²SCAN puts Cu's and Ag's filled d levels too high, so such a compound's gap is typically 0.8 to 1.5 eV too narrow, and can close."], "structure": {"cell": {"a": 5.356, "c": 18.71}, "sites": [["Ag", "3a", 0.107, 0.893, "1/3"], ["Ag", "3a", 0.4441, 0.5559, "1/3"], ["Ag", "3a", 0.7813, 0.2187, "1/3"], ["Mg", "3b", 0.4451, 0.5549, "5/6"], ["Mg", "3b", 0.7784, 0.2216, "5/6"], ["Sb", "3b", 0.1118, 0.8882, "5/6"], ["O", "6c", 0.0957, 0.2079, 0.5549], ["O", "6c", 0.1118, 0.5424, 0.1117], ["O", "6c", 0.4314, 0.2074, 0.8883]], "relaxed_in": "r²SCAN", "starting_structure": "a guess, made by putting other elements into another crystal's structure, and relaxing or resizing it with learned potentials"}, "values": {"sites": {"Ag1": {"Vzz_1e21_V_per_m2": -18.6, "asymmetry": 0.01}, "Ag2": {"Vzz_1e21_V_per_m2": -18.6, "asymmetry": 0.04}, "Ag3": {"Vzz_1e21_V_per_m2": -18.6, "asymmetry": 0.01}, "Mg1": {"Vzz_1e21_V_per_m2": 1.01, "asymmetry": 0.03, "isotope": "25Mg", "quadrupole_coupling_size_MHz": 4.87, "highest_NQR_line_MHz": 1.46}, "Mg2": {"Vzz_1e21_V_per_m2": 1.01, "asymmetry": 0.03, "isotope": "25Mg", "quadrupole_coupling_size_MHz": 4.86, "highest_NQR_line_MHz": 1.46}, "Sb": {"Vzz_1e21_V_per_m2": 4.87, "asymmetry": 0.01, "Vzz_axis": "along c", "isotope": "121Sb", "quadrupole_coupling_size_MHz": 63.9, "highest_NQR_line_MHz": 19.2}, "O1": {"Vzz_1e21_V_per_m2": 7.62, "asymmetry": 0.75, "isotope": "17O", "quadrupole_coupling_size_MHz": 4.72, "highest_NQR_line_MHz": 1.3}, "O2": {"Vzz_1e21_V_per_m2": 7.62, "asymmetry": 0.75, "isotope": "17O", "quadrupole_coupling_size_MHz": 4.72, "highest_NQR_line_MHz": 1.3}, "O3": {"Vzz_1e21_V_per_m2": 7.61, "asymmetry": 0.75, "isotope": "17O", "quadrupole_coupling_size_MHz": 4.71, "highest_NQR_line_MHz": 1.3}}}, "ground_state": {"method": "r²SCAN", "program": "dft", "energy_above_hull_meV_per_atom": 0, "magnetic_order": "none"}, "notes_on_the_results": {"notes": ["Among the atoms of Sb, Vzz lies along 3 different directions.", "By Löwdin's projections, Sb's p orbital along the axis of Vzz holds 0.60 electrons, and the two across it 0.62 each on average. These counts move charge from anions to cations, so they compare only between sites with like neighbours, and to about 0.03 electron. In our tests an imbalance of under 0.2 electron followed the gradient poorly."]}, "run_times": {"this_property": ["r²SCAN single point with electric field gradients (36 atoms, 98 k-points): 15 s on 16 vCPUs (AMD EPYC).", "r²SCAN single point (36 atoms, 98 k-points): 23 s on 16 vCPUs (AMD EPYC).", "Together these used 10 vCPU-minutes."]}}